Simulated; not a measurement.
{"formula": "Sc3Cu4Sn4", "space_group": "Immm", "property": "Mössbauer parameters", "of": {"nucleus": "119Sn"}, "method": {"name": "r²SCAN", "program": "dft", "known_error": "In our tests its isomer shifts missed 27 measured ones by 0.12 mm/s on average, and its splittings were typically a quarter off, and too large for tin(II)."}, "notes": ["The parameters are for atoms at rest. Velocities are for the γ ray of 23.87 keV. The splitting has the sign of eQVzz, for the excited level's tabulated quadrupole moment Q of −132 mb (Stone, IAEA, INDC(NDS)-0833, 2021). A site's number counts its element's sites in the structure's order.", "The isomer shift is against CaSnO₃ or SnO₂, from the density at the nucleus by a straight line that is fitted to the measured shifts of 27 sites. How well it ranks similar crystals hasn't been tested.", "Spin–orbit coupling is left out, which can move the gradients at and beside Sn. In our tests it moved some heavy elements' by next to nothing, and Bi's in Bi₂Se₃ by over half.", "The remaining notes are on the crystal's structure and ground state.", "r²SCAN puts grey tin, the reference for Sn, about 0.1 eV per atom too far below white tin, the metal (against the real difference in Mehl et al., arXiv:2010.07168). So a metal's formation energy can be about 0.1 eV too high for each Sn atom, as our fit to measured intermetallics also finds, with a wide scatter. That changes its energy above the hull only where elemental Sn is a competing phase."], "values": {"sites": {"Sn1": {"isomer_shift_mm_per_s": 1.75, "quadrupole_splitting_mm_per_s": -0.88, "Vzz_1e21_V_per_m2": 10.6, "asymmetry": 0.01, "Vzz_axis": "along b (towards a neighbouring Sn)"}, "Sn2": {"isomer_shift_mm_per_s": 1.56, "quadrupole_splitting_mm_per_s": -0.79, "Vzz_1e21_V_per_m2": 9.54, "asymmetry": 0.15, "Vzz_axis": "along b"}}, "mean_isomer_shift_mm_per_s": 1.65}, "structure": {"cell": {"a": 4.287, "b": 6.855, "c": 14.107}, "sites": [["Sc", "2a", 0, 0, 0], ["Sc", "4j", 0.5, 0, 0.3711], ["Cu", "8l", 0, 0.3079, 0.3257], ["Sn", "4h", 0, 0.205, 0.5], ["Sn", "4i", 0, 0, 0.2158]], "relaxed_in": "r²SCAN", "starting_structure": "a calculated one from the Open Quantum Materials Database"}, "ground_state": {"method": "r²SCAN", "program": "dft", "energy_above_hull_meV_per_atom": 68, "magnetic_order": "none"}, "notes_on_the_results": {"notes": ["By Löwdin's projections, Sn1's valence shell holds 1.43 s and 3.37 p electrons, of which the p orbital along the axis of Vzz holds 0.97 electrons, and the two across it 1.20 each on average; Sn2's valence shell holds 1.46 s and 3.58 p electrons, of which the p orbital along the axis of Vzz holds 1.13 electrons, and the two across it 1.22 each on average. These counts move charge from anions to cations, so they compare only between sites with like neighbours, and to about 0.03 electron. In our tests such counts followed large changes of a gradient, but not always those of about 10%. In a few test crystals an s electron was worth about +3.6 mm/s of shift, and a p electron −0.4."]}, "run_times": {"this_property": ["r²SCAN single point with electric field gradients (11 atoms, 1,024 k-points): 19 s on 16 vCPUs (AMD EPYC).", "r²SCAN single point with electric field gradients (11 atoms, 432 k-points): 41 s on 4 vCPUs (AMD EPYC).", "r²SCAN single point (11 atoms, 432 k-points): 62 s on 4 vCPUs (AMD EPYC).", "Together these used 12 vCPU-minutes."]}}